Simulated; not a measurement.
{"formula": "Ba3Au2In", "space_group": "P4/mmm", "property": "Bader charges", "method": {"name": "r²SCAN, with Bader's analysis of the density", "program": "our DFT code", "known_error": "In our tests on over 100 crystals, our DFT code's and VASP's mean charges of an element differed by 0.01 e in the median, and by about 0.3 e at most, in perchlorates, where our DFT code's match a calculation with all the electrons."}, "notes": ["Sites are numbered by element in the order of the structure's list, and are given only where an element's atoms differ by 0.05 e or more.", "A Bader charge is not an oxidation state: in a salt it's usually smaller, and in an alloy it also counts how the atoms share the space.", "Our own script averages the atoms' charges, and gives any maximum of the density on a bond between two like atoms of a non-metal or metalloid to those atoms.", "Electrons between the atoms, as in an electride, count as an atom's unless the density has a maximum there.", "The values leave out spin–orbit coupling."], "structure": {"cell": {"a": 4.017, "c": 12.615}, "sites": [["Ba", "1a", 0, 0, 0], ["Ba", "2g", 0, 0, 0.3157], ["Au", "2h", 0.5, 0.5, 0.1567], ["In", "1d", 0.5, 0.5, 0.5]], "relaxed_in": "r²SCAN", "starting_structure": "a calculated one from the Alexandria database"}, "values": {"mean_charges_e": {"Ba": 1.19, "Au": -1.22, "In": -1.12}, "charges_of_unlike_sites_e": {"Ba1": 1.24, "Ba2": 1.16}, "mean_basin_volumes_Å3": {"Ba": 28.6, "Au": 36.8, "In": 44.1}}, "ground_state": {"method": "r²SCAN", "program": "our DFT code", "energy_above_hull_meV_per_atom": 40, "magnetic_order": "none"}, "run_times": {"this_property": ["Our DFT code, r²SCAN single point with Bader charges (6 atoms, 486 k-points): 19 s on 4 vCPUs (AMD EPYC)."]}}